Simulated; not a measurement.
{"formula": "CrO(OH)", "space_group": "R3m", "property": "effective masses", "method": {"name": "r²SCAN+U+rVV10 without spin–orbit coupling or phonons, as the bare bands' conductivity masses, averaged over each edge's carriers at 300 K", "program": "The DFT code and BoltzTraP2 26.3.1", "known_error": "We have no test on magnets, whose masses depend strongly on the functional and the U."}, "notes": ["A carrier's mass is the harmonic mean over directions.", "The distance to the next band is the least at one k-point, among the states within 0.1 eV of the edge.", "The masses are averaged over magnetic domains.", "The moments are held in their order, which a real crystal may have lost at 300 K. Another order, even of nearly the same energy, can halve or double a heavy mass.", "These masses can depend strongly on the U, and with the same U two codes differed by a quarter in one of our tests. Real carriers in such a crystal may hop as small polarons, which are left out.", "The remaining notes are on the crystal's structure and ground state.", "A real form can lie above another if it is made at high pressure or temperature. DFT can also misrank two forms, as r²SCAN puts rutile above anatase, and hcp Co above bcc.", "In our tests on oxides, the gap in r²SCAN with a U missed measured ones by 0.5 eV on average, and was about as often too wide as too narrow.", "r²SCAN+U+rVV10 can choose the wrong magnetic order, or give one to a crystal that really has none."], "caution": "The crystal's structure or ground state is in some doubt; see the notes after the results.", "structure": {"cell": {"a": 2.978, "c": 13.428}, "sites": [["Cr", "3a", 0, 0, 0], ["O", "3a", 0, 0, 0.4051], ["O", "3a", 0, 0, 0.5892], ["H", "3a", 0, 0, 0.5107]], "relaxed_in": "r²SCAN+U+rVV10 (U = 1 eV on Cr)", "starting_structure": "a measured one, of the deuterated compound, from the Crystallography Open Database"}, "values": {"electron_mass_mₑ": 1.6, "electron_masses_by_direction_mₑ": {"in the ab plane": 1.5, "along c": 2.1}, "electron_density_of_states_mass_mₑ": 2.2, "effective_density_of_conduction_states_at_300_K_per_cm3": 8.2e+19, "distance_to_the_next_conduction_band_of_its_spin_eV": 0.44, "hole_mass_mₑ": 2.2, "hole_masses_by_direction_mₑ": {"in the ab plane": 2.2, "along c": 2.0}, "hole_density_of_states_mass_mₑ": 2.1, "effective_density_of_valence_states_at_300_K_per_cm3": 7.7e+19, "distance_to_the_next_valence_band_of_its_spin_eV": 0.59}, "ground_state": {"method": "r²SCAN+U+rVV10", "program": "dft", "energy_above_hull_meV_per_atom": 20, "magnetic_order": "antiferromagnetic"}, "notes_on_the_results": {"notes": ["The magnetic cell is twice as large as the crystal's primitive cell. That folds the bands, so the next band can be the same one, brought from another wavevector.", "The remaining notes are on the crystal's structure and ground state.", "The crystal lies 20 meV per atom above another structure of this formula, a measured one (COD 1008756) in space group Pmn2_1.", "In its magnetic order, a distortion strains the crystal by up to 0.6%, which is averaged out in the structure that is given."]}, "run_times": {"this_property": ["r²SCAN+U+rVV10 single point with band energies, 5 runs (8 atoms, 800 k-points, spin-polarised): from 11 s (bands at 218 k-points) to 20 s (bands at 287 k-points) on 16 vCPUs (AMD EPYC), summing to 70 s.", "BoltzTraP2, band interpolation and Boltzmann transport (8 atoms, 4 bands, 711 irreducible k-points): 16 s on 4 vCPUs (AMD EPYC).", "Together these used 20 vCPU-minutes."]}}